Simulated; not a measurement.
{"molecule": "W(CO)4", "what": "The cross section and rate for the ionisation of tetracarbonyltungsten by electrons, with its polarisability, in the gas", "formula": "C4O4W", "ligands": {"CO": "carbonyl"}, "about": "Each species is calculated as one molecule in vacuum, in its lowest form found. Molecules are chosen to fill series, and some have never been made.", "series": ["The ions of M(CO)4, in the gas", "The ions of W(CO)3L (L neutral), in the gas", "The ions of W(CO)ₙ, in the gas"], "method": {"structure": "The lowest form found of the neutral, a singlet, from starts that the learned potential OrbMol-v2 proposed. It was relaxed in ωB97X-D3(BJ), in PySCF.", "cross_section": "The binary-encounter-Bethe (BEB) model of Kim and Rudd (Phys. Rev. A 50, 3954), a formula with no fitted constant, on the binding and kinetic energies of Hartree–Fock orbitals from PySCF 2.15.1. Those are in def2-TZVP. The level with the largest share (100%) of the orbital that ωB97X-D3(BJ)'s ion lacks is moved to ωB97M-V's vertical ionisation energy, as is any that lies above that, and the others keep Hartree–Fock's energies, which are often too deep. The rates depend strongly on those levels, so they're rougher than the peak. It's the total over all the ions that a collision gives, but leaves out excitation followed by autoionisation. Orbitals of like energies are listed together. Atoms beyond Ne have that basis uncontracted, and SBKJC core potentials, after Huo and Kim (Chem. Phys. Lett. 319, 576). Ionisation from those cores is left out.", "on_G₀W₀'s_levels": "The same sum, on ωB97X-D3(BJ)'s orbitals in that basis, with their binding energies from PySCF's G₀W₀ (density-fitted, by analytic continuation), and with no level moved. Each estimates a band of the photoelectron spectrum, without spin–orbit coupling, though beyond about 20 eV a real band often breaks up into satellites. Levels that DFT puts deeper than 40 eV only keep DFT's energies, and are marked so. A level's make-up is Löwdin's, in the free atoms' orbitals.", "dipole_and_polarisability": "ωB97M-V without its VV10 term, in PySCF, with all electrons in x2c-TZVPPall and diffuse functions. The polarisability is the electronic part alone, from the dipole in small static fields."}, "checks_against_measurements": ["On 1 measured peak cross section of a transition metal's compound, BEB on Hartree–Fock's levels is off by 0.30 Å² (2.0%), but that is too few to judge. BEB on G₀W₀'s levels is off by 9.7%.", "The rates, and the cross sections away from the peak, aren't checked.", "On 23 measured first photoelectron bands of transition metals' compounds (mostly closed shells), G₀W₀ is off by a mean of 0.25 eV (2.6%) and at most 0.7 eV, which passes the limit of 5% that was set beforehand. Their deeper levels aren't checked.", "On 16 measured polarisabilities (of hydrides, halides, three metallocenes and OsO4), ωB97M-V is off by a mean of 0.31 Å³ (3.6%), which passes the limit of 6% that was set beforehand, as do its trends. It had no case like this one, so this counts as unchecked."], "vertical_ionisation_energy_eV": {"ωB97M-V": 8.03, "PBE0-D3(BJ)": 8.32, "r²SCAN-D4": 8.41, "B2GP-PLYP-D3(BJ)": 8.4, "CCSD(T)": 8.26}, "Hartree–Fock_orbitals_[binding_eV,kinetic_eV,electrons]": [[8.5, 41.0, 4, "moved to the ionisation energy"], [8.7, 40.8, 2], [16.1, 54.0, 4], [16.6, 52.7, 4], [17.0, 50.5, 6], [17.7, 50.9, 8], [18.9, 51.3, 2], [21.2, 66.9, 4], [21.9, 70.4, 2], [22.5, 60.1, 2], [39.9, 76.7, 4], [41.1, 77.6, 4], [52.9, 48.7, 6], [92.7, 36.2, 2], [309.4, 436.2, 8], [561.5, 794.4, 8]], "BEB_cross_section_Å²": {"10 eV": 0.967, "12 eV": 2.02, "15 eV": 3.31, "20 eV": 5.76, "30 eV": 10.5, "50 eV": 14.8, "70 eV": 16.1, "100 eV": 16.2, "200 eV": 13.5, "500 eV": 8.29, "1000 eV": 5.12}, "its_peak": {"eV": 84, "Å²": 16.3}, "BEB_rate_coefficient_for_Maxwellian_electrons_m³_per_s": {"kT = 2 eV": {"value": 9.9e-16, "with_the_methods'_highest_and_lowest_ionisation_energies": [8.2e-16, 9.9e-16]}, "kT = 3 eV": {"value": 5.4e-15, "with_the_methods'_highest_and_lowest_ionisation_energies": [4.7e-15, 5.4e-15]}, "kT = 5 eV": {"value": 2.6e-14, "with_the_methods'_highest_and_lowest_ionisation_energies": [2.4e-14, 2.6e-14]}, "kT = 10 eV": {"value": 1.1e-13, "with_the_methods'_highest_and_lowest_ionisation_energies": [1.1e-13, 1.1e-13]}}, "on_G₀W₀'s_levels": {"G₀W₀_levels_[binding_eV,kinetic_eV,electrons,make-up]": [[8.1, 44.3, 4, "63% W 5d, 24% O 2p"], [8.3, 44.1, 2, "63% W 5d, 25% O 2p"], [13.9, 53.9, 2, "35% O 2p, 33% C 2s"], [14.3, 55.6, 2, "54% O 2p, 22% C 2p"], [14.7, 53.7, 6, "51% O 2p, 26% C 2p"], [15.1, 50.8, 4, "55% O 2p, 34% C 2p"], [15.8, 51.9, 8, "62% O 2p, 32% C 2p"], [16.2, 54.9, 2, "42% O 2p"], [18.1, 66.4, 4, "44% O 2p, 23% C 2s"], [18.7, 70.7, 2, "56% O 2p, 21% O 2s"], [19.1, 56.6, 2, "29% C 2s, 29% O 2p"], [33.6, 77.9, 4, "57% O 2s"], [34.6, 78.8, 4, "57% O 2s"], [47.9, 49.0, 6, "97% W 5p", "DFT's"], [83.4, 36.9, 2, "94% W 5s", "DFT's"], [282.8, 435.4, 8, "99% C 1s", "DFT's"], [524.8, 793.7, 8, "100% O 1s", "DFT's"]], "BEB_cross_section_Å²": {"10 eV": 0.992, "12 eV": 2.02, "15 eV": 3.37, "20 eV": 6.98, "30 eV": 12.5, "50 eV": 17.2, "70 eV": 18.6, "100 eV": 18.6, "200 eV": 15.4, "500 eV": 9.37, "1000 eV": 5.77}, "its_peak": {"eV": 82, "Å²": 18.8}, "BEB_rate_coefficient_for_Maxwellian_electrons_m³_per_s": {"kT = 2 eV": 1e-15, "kT = 3 eV": 5.8e-15, "kT = 5 eV": 2.9e-14, "kT = 10 eV": 1.3e-13}, "agreement": "Its first level, at 8.05 eV, is 1% below ωB97M-V's vertical ionisation energy without its spin–orbit shift. Its peak is 15% above that on Hartree–Fock's levels, and its rate at kT = 3 eV is 8% above theirs."}, "in_ωB97M-V": {"dipole_moment_D": 4.82, "mean_polarisability_Å³": 16.7}, "atoms_in_ωB97X-D3(BJ)_Å": "W 0.000 0.000 0.000; C 0.463 1.441 -1.197; O 0.744 2.290 -1.923; C 1.925 0.061 0.704; O 3.029 0.103 0.989; C 0.615 -1.207 -1.373; O 0.986 -1.916 -2.203; C -1.847 -0.047 -0.889; O -2.821 -0.063 -1.482", "run_times": ["ωB97X-D3(BJ) relaxations of a neutral species, with its vibrations, and its single points in four functionals and with spin–orbit coupling, and its ions at that structure, its Hartree–Fock orbitals and its dipole in small fields, in PySCF (9 atoms): 1,508 s on 8 vCPUs (AMD EPYC).", "ωB97X-D3(BJ) single points of a neutral and its cation, with the neutral's Hartree–Fock orbitals and G0W0 levels, in PySCF (9 atoms): 96 s on 8 vCPUs (AMD EPYC)."]}